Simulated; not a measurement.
{"material": "amorphous Tm₀.₈Ti₀.₂O₁.₆ on GaN", "family": "amorphous insulators on GaN and silicon carbide", "design": {"channel": "GaN", "host": "Tm", "guest": "Ti", "share": 0.2, "nitrogen": 0}, "what": "one cell of amorphous Tm₀.₈Ti₀.₂O₁.₆", "formula": "Ti8Tm32O64", "method": "Quenched from the melt with the learned potential PET-MAD, which also gave the vibrations, and relaxed with its cell in r²SCAN (our DFT code). The gap with vibrations is from one snapshot, so its difference from the gap at rest is noisy. A gap is at Γ. It passes over one filled level for every 20 anions, and up to as many empty ones that are spread over fewer than ten atoms. The optical permittivity is from r²SCAN in VASP.", "check_against_measurements": {"summary": "Barriers for holes were compared with 18 photoemission values from three groups, mostly of simple oxides on GaN. A change of insulator within one group's values was 0.63 eV off, against 1.03 eV for predicting no change, but among the metal oxides alone it was hardly better than predicting no change. Barriers for electrons failed the same check (1.6 eV off, no better than no change), and oxynitrides, the interface's own dipole and the other properties are unchecked.", "properties": {"barrier for holes": {"bar": "missed, with an error in a change of 0.63 eV, where 0.5 was allowed and predicting no change gives 1.03", "least_change_taken_as_resolved": "0.65 eV"}}, "failed": {"barrier for electrons": "an error in a change of 1.63 eV, against a bar of 0.50 and 1.60 for predicting no change"}}, "known_limit": "Against 12 measured cases on GaN and SiC, ten of this method's conduction edges were within about 0.8 eV, as often high as low. MgO's was about 3 eV too low, and that of an oxide of Al and Ti 1.5 eV too high. So a change in the barrier for electrons between insulators was no better than predicting none. Where our DFT code holds a lanthanide's 4f shell in the core, it uses pslibrary's PAW files with an added f projector. That projector was set by agreement with VASP, so a repeat in VASP isn't wholly independent.", "caveats": ["The learned potential treated Tm as Lu. DFT has Tm with its 4f shell in the core, so the edges leave out any 4f levels.", "By our own rule, a cell is partly crystallised if its cations' strongest Bragg peak is over half a perfect crystal's. Glassy ones have 0.15 to 0.4 of it, and some lie between.", "The hybrid's gaps of these glasses can miss those of real films by about 2 eV either way. Silica's is 9.9 eV against a measured 8.9 (Afanas'ev and Stesmans, 2000), and MgO's barriers on GaN are 2.3 eV for holes and 0.1 for electrons, against a measured 1.2 and 2.8 (Supardan and colleagues, 2019)."], "quench_ps": 14.1, "partly_crystallised": false, "density_g_cm3": 7.942, "optical_permittivity_zz": 3.936, "gap_ev": {"r2scan": 3.849, "hse06": 5.08, "dielectric_dependent_pbe0": 5.884, "dielectric_dependent_pbe0_with_vibrations": 5.524}, "cations": {"Ti": {"anions_around": 5.25, "median_bond_angstrom": 1.903}, "Tm": {"anions_around": 6.406, "median_bond_angstrom": 2.249}}, "largest_force_left_ev_angstrom": 0.025, "structure_from_learned_potential": {"lattice_angstrom": [[11.24, 0.0, 0.0], [0.0, 11.24, 0.0], [0.0, 0.0, 11.24]], "sites_fractional": [["O", 0.0158, 0.0017, 0.1316], ["Tm", 0.3373, 0.0658, 0.2395], ["Tm", 0.8919, 0.4856, 0.4262], ["Tm", 0.9444, 0.4107, 0.121], ["O", 0.9543, 0.1271, 0.9324], ["O", 0.272, 0.9261, 0.0859], ["O", 0.5087, 0.3215, 0.372], ["Tm", 0.0089, 0.5894, 0.8688], ["Ti", 0.8636, 0.7234, 0.2896], ["Tm", 0.5958, 0.0344, 0.3285], ["O", 0.2375, 0.2266, 0.3097], ["O", 0.2626, 0.4253, 0.4546], ["Tm", 0.6643, 0.9534, 0.5867], ["Tm", 0.0006, 0.2905, 0.842], ["O", 0.5449, 0.3252, 0.5945], ["O", 0.2488, 0.918, 0.3453], ["O", 0.0975, 0.8734, 0.9279], ["O", 0.8789, 0.7282, 0.8844], ["Tm", 0.919, 0.7665, 0.5612], ["O", 0.4939, 0.1711, 0.1909], ["Tm", 0.6098, 0.8744, 0.0634], ["Ti", 0.7154, 0.397, 0.9409], ["O", 0.2028, 0.9884, 0.6397], ["O", 0.7569, 0.4136, 0.5659], ["O", 0.2083, 0.2223, 0.5586], ["Tm", 0.4911, 0.5448, 0.0474], ["O", 0.5497, 0.0404, 0.9812], ["Tm", 0.1409, 0.0687, 0.9853], ["O", 0.0388, 0.6203, 0.4251], ["Tm", 0.8616, 0.1203, 0.0997], ["O", 0.0346, 0.5734, 0.0507], ["O", 0.3244, 0.4227, 0.1368], ["Tm", 0.5156, 0.4404, 0.7461], ["O", 0.4285, 0.0744, 0.4161], ["O", 0.4977, 0.8716, 0.6443], ["O", 0.4889, 0.9336, 0.2122], ["O", 0.6792, 0.0569, 0.7453], ["Tm", 0.9285, 0.8276, 0.0437], ["O", 0.5755, 0.6164, 0.6897], ["O", 0.3317, 0.8497, 0.8488], ["O", 0.2001, 0.6554, 0.8519], ["Tm", 0.6248, 0.6987, 0.514], ["Tm", 0.0524, 0.0983, 0.608], ["O", 0.0108, 0.7703, 0.2127], ["Tm", 0.6243, 0.3119, 0.2016], ["O", 0.2674, 0.1717, 0.0899], ["Ti", 0.1514, 0.3116, 0.4228], ["O", 0.3377, 0.0972, 0.8765], ["O", 0.7967, 0.9546, 0.9931], ["Ti", 0.625, 0.4059, 0.4635], ["O", 0.881, 0.4331, 0.9052], ["O", 0.5792, 0.815, 0.8762], ["Tm", 0.1442, 0.8323, 0.7321], ["O", 0.5558, 0.4887, 0.2119], ["O", 0.6557, 0.5487, 0.9319], ["O", 0.109, 0.415, 0.2559], ["O", 0.246, 0.6937, 0.1005], ["O", 0.9084, 0.8528, 0.3948], ["O", 0.7086, 0.1164, 0.4939], ["Tm", 0.3448, 0.9395, 0.5325], ["O", 0.5576, 0.3498, 0.0115], ["O", 0.9001, 0.1855, 0.7047], ["O", 0.9511, 0.2398, 0.2172], ["O", 0.7744, 0.785, 0.1716], ["O", 0.739, 0.1181, 0.2437], ["Tm", 0.4488, 0.1932, 0.0106], ["Tm", 0.7048, 0.6984, 0.8147], ["Tm", 0.8529, 0.0156, 0.8161], ["Tm", 0.0574, 0.9409, 0.3083], ["O", 0.6658, 0.3305, 0.8048], ["O", 0.1339, 0.1613, 0.7926], ["Ti", 0.2023, 0.3191, 0.1511], ["Tm", 0.8629, 0.1948, 0.3749], ["O", 0.3462, 0.3298, 0.7855], ["Ti", 0.2413, 0.8041, 0.9822], ["O", 0.5384, 0.5429, 0.452], ["Tm", 0.4899, 0.9825, 0.8145], ["O", 0.1092, 0.4389, 0.7862], ["O", 0.0943, 0.316, 0.0252], ["O", 0.3239, 0.5402, 0.6636], ["Ti", 0.2908, 0.1783, 0.7457], ["Tm", 0.4136, 0.7142, 0.7404], ["O", 0.293, 0.6428, 0.3391], ["Tm", 0.7229, 0.2331, 0.6525], ["O", 0.7934, 0.6542, 0.442], ["O", 0.492, 0.7236, 0.1012], ["O", 0.994, 0.3269, 0.4664], ["O", 0.7775, 0.3116, 0.0722], ["O", 0.7469, 0.3633, 0.3481], ["O", 0.968, 0.9295, 0.681], ["Tm", 0.2029, 0.613, 0.5191], ["O", 0.6097, 0.8673, 0.4274], ["O", 0.2838, 0.7655, 0.6015], ["O", 0.0518, 0.6802, 0.6626], ["Tm", 0.4018, 0.4814, 0.318], ["Tm", 0.399, 0.2361, 0.5026], ["Ti", 0.2599, 0.5006, 0.803], ["O", 0.4137, 0.1088, 0.655], ["O", 0.0075, 0.0793, 0.4275], ["O", 0.895, 0.558, 0.2466], ["Tm", 0.1146, 0.6101, 0.2226], ["O", 0.4082, 0.5466, 0.8738], ["O", 0.749, 0.7912, 0.6441], ["Tm", 0.3626, 0.7882, 0.2236]]}, "structure_after_r2scan": {"lattice_angstrom": [[11.121, 0.018, 0.024], [0.018, 11.148, 0.119], [0.024, 0.119, 11.491]], "sites_fractional": [["O", 0.0198, 0.0003, 0.1316], ["Tm", 0.3366, 0.0688, 0.2398], ["Tm", 0.8921, 0.4866, 0.4273], ["Tm", 0.94, 0.4199, 0.1204], ["O", 0.9559, 0.1251, 0.9342], ["O", 0.2744, 0.9222, 0.0844], ["O", 0.5111, 0.3179, 0.3707], ["Tm", 0.0077, 0.5945, 0.8667], ["Ti", 0.861, 0.728, 0.2953], ["Tm", 0.5956, 0.0332, 0.3306], ["O", 0.2353, 0.2275, 0.3057], ["O", 0.2661, 0.4203, 0.4528], ["Tm", 0.6663, 0.9523, 0.5885], ["Tm", 0.9963, 0.2907, 0.8434], ["O", 0.5455, 0.3242, 0.5928], ["O", 0.2502, 0.9168, 0.3439], ["O", 0.1, 0.8711, 0.9286], ["O", 0.8794, 0.7419, 0.8785], ["Tm", 0.9215, 0.764, 0.56], ["O", 0.4924, 0.1724, 0.187], ["Tm", 0.6123, 0.8779, 0.0627], ["Ti", 0.7137, 0.3976, 0.9397], ["O", 0.2048, 0.9886, 0.6429], ["O", 0.7586, 0.4129, 0.5615], ["O", 0.2071, 0.2188, 0.5533], ["Tm", 0.4864, 0.5459, 0.0434], ["O", 0.5495, 0.0433, 0.9784], ["Tm", 0.1429, 0.0625, 0.9849], ["O", 0.0393, 0.6226, 0.4334], ["Tm", 0.8639, 0.1188, 0.1001], ["O", 0.0168, 0.6024, 0.0509], ["O", 0.3247, 0.421, 0.1336], ["Tm", 0.5152, 0.4364, 0.7427], ["O", 0.4269, 0.0755, 0.4152], ["O", 0.4972, 0.8688, 0.6479], ["O", 0.4925, 0.9329, 0.2137], ["O", 0.6816, 0.0529, 0.7449], ["Tm", 0.9328, 0.8151, 0.0487], ["O", 0.5745, 0.6144, 0.6912], ["O", 0.3343, 0.8473, 0.8499], ["O", 0.2035, 0.6515, 0.8509], ["Tm", 0.6216, 0.6953, 0.5181], ["Tm", 0.0508, 0.0994, 0.6092], ["O", 0.0112, 0.7752, 0.2219], ["Tm", 0.6256, 0.3115, 0.1998], ["O", 0.2613, 0.1711, 0.0894], ["Ti", 0.1516, 0.3067, 0.4211], ["O", 0.3355, 0.0932, 0.8786], ["O", 0.7998, 0.9518, 0.9996], ["Ti", 0.626, 0.4033, 0.4599], ["O", 0.8811, 0.4401, 0.9052], ["O", 0.5859, 0.8182, 0.8784], ["Tm", 0.1414, 0.8315, 0.7354], ["O", 0.5529, 0.4888, 0.2057], ["O", 0.6561, 0.551, 0.9341], ["O", 0.1068, 0.4205, 0.2506], ["O", 0.2487, 0.6879, 0.1009], ["O", 0.9065, 0.8571, 0.3968], ["O", 0.7112, 0.1189, 0.4949], ["Tm", 0.3466, 0.9382, 0.5342], ["O", 0.5586, 0.3504, 0.0105], ["O", 0.9001, 0.1847, 0.7096], ["O", 0.9538, 0.2413, 0.2137], ["O", 0.7729, 0.7869, 0.1772], ["O", 0.739, 0.1216, 0.2441], ["Tm", 0.4448, 0.1952, 0.0092], ["Tm", 0.7057, 0.6988, 0.8136], ["Tm", 0.8546, 0.006, 0.8222], ["Tm", 0.0581, 0.944, 0.3087], ["O", 0.6689, 0.3317, 0.8034], ["O", 0.1323, 0.1618, 0.7905], ["Ti", 0.1973, 0.3214, 0.1489], ["Tm", 0.8645, 0.1959, 0.3714], ["O", 0.3468, 0.3254, 0.7874], ["Ti", 0.2458, 0.8002, 0.983], ["O", 0.5388, 0.5412, 0.4452], ["Tm", 0.492, 0.9809, 0.8152], ["O", 0.1064, 0.4394, 0.7865], ["O", 0.0917, 0.3334, 0.0241], ["O", 0.3246, 0.5361, 0.6635], ["Ti", 0.2911, 0.1733, 0.7484], ["Tm", 0.4088, 0.7104, 0.7413], ["O", 0.2918, 0.6406, 0.3377], ["Tm", 0.7237, 0.2321, 0.6533], ["O", 0.7922, 0.6559, 0.444], ["O", 0.4896, 0.7277, 0.0942], ["O", 0.9934, 0.325, 0.4638], ["O", 0.7797, 0.3136, 0.0705], ["O", 0.7494, 0.3668, 0.3454], ["O", 0.9682, 0.9283, 0.6802], ["Tm", 0.2084, 0.6089, 0.5171], ["O", 0.6031, 0.8676, 0.4345], ["O", 0.2812, 0.7637, 0.6017], ["O", 0.0483, 0.6781, 0.6702], ["Tm", 0.4001, 0.4763, 0.3125], ["Tm", 0.3997, 0.2358, 0.5044], ["Ti", 0.2591, 0.4949, 0.801], ["O", 0.4151, 0.107, 0.6561], ["O", 0.011, 0.0813, 0.4292], ["O", 0.8982, 0.5636, 0.2523], ["Tm", 0.1129, 0.6141, 0.2253], ["O", 0.4096, 0.5411, 0.8699], ["O", 0.7494, 0.7862, 0.6417], ["Tm", 0.3627, 0.7887, 0.2209]]}, "run_times": ["r²SCAN and HSE06 on the channel's crystal in our DFT code (4 atoms): 11 s on 16 vCPUs (Intel Xeon).", "melt, quench and vibrations of the glass with PET-MAD, 6 runs (104 atoms): 790 to 1,657 s each on 4 vCPUs (AMD EPYC, Intel Xeon).", "r²SCAN relaxation of the glass in our DFT code, 6 runs (104 atoms): 150 to 540 s each on 16 vCPUs (AMD EPYC, Intel Xeon).", "levels of the glass in our DFT code, once with HSE06 and twice with dielectric-dependent PBE0, 6 runs (104 atoms): 313 to 542 s each on 16 vCPUs (AMD EPYC, Intel Xeon).", "melt and quench of the insulator on the channel with PET-MAD, 10 runs (281 atoms): 773 to 3,051 s each on 16 vCPUs (AMD EPYC, Intel Xeon).", "r²SCAN relaxation of the stack in our DFT code, 10 runs (371 atoms): 393 to 1,721 s each on 16 vCPUs (AMD EPYC, Intel Xeon)."]}